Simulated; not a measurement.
{"formula": "AcNiPuS4", "space_group": "P-1", "property": "magnetic ground state among collinear orders", "method": {"name": "r²SCAN", "program": "dft", "known_error": "On compounds of Ce, Yb and the actinides in our tests, it told rightly whether a magnet has a net moment or is an antiferromagnet in 29 of 41, and gave moments to 30 of 43 that have no magnetic order."}, "notes": ["The moments are spins alone, and a site's is that within a sphere whose radius is about 0.4 of its atom's shortest bond.", "A label such as S3 counts that element's sites, in the structure's order.", "The values with spin–orbit coupling rest on a further run, with no atom moved and the spins started along c. All the others leave it out. A small change in an actinide's spin doesn't show that the coupling matters little.", "A partly filled 5f shell has several states in r²SCAN, and a calculation can end in one that is up to 0.1 eV per atom above the lowest, with another gap and another ranking of the magnetic orders. An order of the 5f electrons can distort a crystal far more here than it really does: in our tests it strained a cubic one by 3.5%.", "The moments on plutonium are the spins alone, without the orbital moment, which opposes the spin and is usually as large or larger. The real moments on plutonium, and their order, may be quite different, or they may vanish. With five 5f electrons plutonium's real moment is about 1 μB at most, and with six it is zero, so a larger spin here doesn't mean a larger real moment.", "r²SCAN puts the filled 5f levels of plutonium too high and the empty ones too low, so the real gap may be much wider than r²SCAN's."], "caution": "Some of these results are doubtful; see the notes after them.", "values": {"magnetic_order": "antiferromagnetic", "kind_of_order_is_decided_in_this_method": true, "net_moment_μB_per_formula_unit": 0.0, "site_moments_μB": {"Ni": [1.01, -1.01], "Pu": [4.57, -4.57], "S3": [0.06, -0.06], "S2": [0.06, -0.06], "S4": [0.06, -0.06], "S1": [0.1, -0.1]}, "with_spin_orbit": {"sizes_of_spin_moments_μB": {"Ni": 0.98, "Pu": 4.34}}, "without_it_on_the_same_k_points": {"sizes_of_spin_moments_μB": {"Ni": 1.01, "Pu": 4.57}}}, "structure": {"cell": {"a": 6.243, "b": 6.446, "c": 8.177, "alpha": 71.98, "beta": 89.82, "gamma": 87.17}, "sites": [["Ni", "2i", 0.2491, 0.2433, 0.1787], ["Ac", "2i", 0.2492, 0.7453, 0.5628], ["Pu", "2i", 0.2825, 0.763, 0.0566], ["S", "2i", 0.0001, 0.0019, 0.7724], ["S", "2i", 0.2452, 0.424, 0.372], ["S", "2i", 0.2657, 0.4308, 0.905], ["S", "2i", 0.4882, 0.0157, 0.7547]], "relaxed_in": "r²SCAN", "starting_structure": "a calculated one from the Alexandria database"}, "ground_state": {"method": "r²SCAN", "program": "dft", "energy_above_hull_meV_per_atom": 70}, "notes_on_the_results": {"notes": ["By their coarse meshes of k-points, the list's energies can be several meV off.", "The crystal's relaxation began in space group P2_1/m with 14 atoms in the primitive cell, and didn't keep that symmetry.", "Spins are opposed in all of the Ni–Pu pairs at 3.20 Å and in none at 3.50 Å. The spins form (1 −2 0) layers 1.4 Å apart, two up and two down.", "This is the lowest state found from 34 collinear starts. The list's distances and energies, per Ni or Pu atom, are from rougher runs with fewer k-points, on one structure from earlier in the search, far from the final one. With the two compared states relaxed and with the full k-points, this state lies 5.9 meV per Ni or Pu atom below the state that parallel spins led to. Some spins of a parallel start turned over by themselves, so there is no relaxed parallel state to compare with. The list leaves out further states, from −80 up.", "The state that parallel spins led to gains 46 meV per Ni or Pu atom by a distortion that changes the crystal's symmetry, to which an opposed order led, and the comparison allows for that. Much of that gain may come from another filling of the f orbitals, and not from the atoms' moves.", "The ground state's band edges weren't searched for again with spin–orbit coupling, so its gap with that may be too wide."]}}